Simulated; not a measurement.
{"title": "Ligand's decomposition on a metal, on bare Ru(0001): first Me is adsorbed alone; and in this step it breaks at its C–H bond", "sort": "ligand's decomposition on a metal", "process": "Steps of this sort occur in chemical vapour and atomic layer deposition. These molecules and this surface are one of many combinations that were calculated for comparison, and need not be a working process.", "equation": "Me* → CH₂* + H*", "notation": "A star marks what is bound to the surface.", "surface": "bare Ru(0001), carrying the product of CH₄ → Me* + H", "molecules": ["CH₄, methane"], "series": [{"series": "on several surfaces: first Me is adsorbed alone; and in this step it breaks at its C–H bond", "what_changes": "the surface", "here": "bare Ru(0001)"}, {"series": "on bare Ru(0001): first L is adsorbed alone; and in this step it breaks at its C–H bond", "what_changes": "the ligand L", "here": "Me"}], "method": {"slab": "The slab was cut from the bulk crystal, with 4 atomic layers. The lowest 2 are held at the bulk's places. The cell has r²SCAN+rVV10's own lattice constants. For this record DFT relaxed all but the 32 held atoms of the slab's 68 (Ru₆₄CH₃), in a periodic cell of 10.79 by 10.79 Å at 120° (1.01 nm²) that is 22.5 Å high.", "dft": "Plane-wave PAW DFT in our DFT code, with a cutoff of 510 eV (around which the plane waves fade out), a 3×3 mesh of k-points shifted from Γ by 0.5 and 0.5 of a step, Gaussian smearing of 0.2 eV and a dipole correction. Structures were converged on r²SCAN+rVV10's own forces, to 0.03 eV/Å unless a doubt says otherwise, by our optimiser, in which a learned potential only chooses the next point. Each energy is then a single point with a search for lower electronic states, magnetic ones included. The values in rev-vdW-DF2 and RPBE are such single points on r²SCAN+rVV10's structures, and not those methods' own minima or saddles. RPBE has no dispersion term, so can put a state that dispersion binds, as it does a large adsorbed molecule, far too high.", "search": "Paths were searched with the potential PET-MAD (PET-MAD-S 1.6, learned from r²SCAN without spin), with D3(BJ) added. From 9 choices of reacting atoms it relaxed 206 poses with the bonds half made, tried to climb from 18 of them to saddles, and drove the bonds from 20 other starts, and found 24 paths, repeats included. A second learned potential made 131 further searches for saddles. The path that is given began as the second potential's proposal. 6 of the lowest paths were then tried in DFT. The record gives one that runs downhill from the gas if there is one, and otherwise the lowest, preferring those without side reactions. Each saddle has a negative curvature in DFT, and was followed down on both sides. A lower path, or another reaction altogether, may exist.", "zero_point_terms": "They are harmonic, from the vibrations of 7 atoms at and around the reacting bonds, with all the others held. Each is for r²SCAN+rVV10's own states, and needn't suit a method whose value is between others.", "warnings": "The optimiser's points go through the program's interface for dynamics, which can warn of a trajectory's energy whenever the search jumps to an unrelated structure. A real change of electronic state at a given structure shows against its single point, and is then listed as a doubt."}, "known_errors": ["This sort of step passed our check against measurements. Against 3 measured barriers to breaking a C–H bond of an alkyl or of formate, on Cu and Al, with zero-point terms added, r²SCAN+rVV10 was off by 0.17 eV on average (16% of their mean size), and too low in each. On the same structures the error was 0.20 eV (19%) in rev-vdW-DF2, 0.23 eV (22%) in RPBE. Of 2 differences over 0.3 eV between those cases, r²SCAN+rVV10 had the right sign in 2, and was off by 0.21 eV (30%) on average. One reference rests on a desorption peak with an assumed prefactor, and no other bond or metal was checked.", "In 97 random steps of this kind, searched with one potential, a second search with twice the tries found a path more than 0.1 eV lower, or one with no barrier, in 16, where barriers averaged 0.9 eV. Three slower ones hadn't ended, and neither search can find a mechanism that wasn't among its routes.", "On our structures, mostly of non-metals, VASP's single points repeated 133 of r²SCAN+rVV10's barriers to 0.008 eV on average (1% of their mean size), and 159 reaction energies to 0.012 eV (1%). A finer k-mesh moved such values by under 0.01 eV on average (under 1%), and by 0.17 eV at most.", "Energies are electronic ones, extrapolated to no smearing, with no zero-point, thermal or entropy terms and no spin–orbit coupling. They hold for this slab and coverage, and the slab's size wasn't varied for this case."], "reacting_bonds": {"site_and_mechanism": "with the ligand's H brought to a Ru atom bonded to one C and nine Ru (as the search began, since a pair that it drew together doesn't meet on the path)", "bonds_to_break": ["C65–H68"], "pairs_that_the_search_drew_together": ["H68–Ru56"], "bonds_free_to_break_or_stay": ["C65–Ru55", "C65–Ru56", "C65–Ru60"]}, "outcome": "One saddle was found on the path.", "values": [{"quantity": "barrier", "definition": "The energy of the saddle less that of the surface before the step. The path itself starts 0.06 eV above the latter, and no barrier between those two was calculated.", "eV": {"r²SCAN+rVV10": 0.43, "rev-vdW-DF2": 0.43, "RPBE": 0.48}, "agreement": "The slab's 2 methods with dispersion span 0.00 eV, or 0% of r²SCAN+rVV10's value.", "zero_point_term_to_add_eV": {"r²SCAN+rVV10": -0.13}}, {"quantity": "reverse barrier", "definition": "The energy of the saddle less that of the path's end.", "eV": {"r²SCAN+rVV10": 0.63, "rev-vdW-DF2": 0.59, "RPBE": 0.57}, "agreement": "The slab's 2 methods with dispersion span 0.04 eV, or 6% of r²SCAN+rVV10's value.", "zero_point_term_to_add_eV": {"r²SCAN+rVV10": 0.01}}, {"quantity": "reaction energy", "definition": "The energy of the path's end less that of the surface before the step. It's negative where the step releases energy. The product is the minimum in which this path ends, and may not be the lowest.", "eV": {"r²SCAN+rVV10": -0.21, "rev-vdW-DF2": -0.16, "RPBE": -0.09}, "agreement": "The slab's 2 methods with dispersion agree on the sign, and span 0.05 eV, or 24% of r²SCAN+rVV10's value. RPBE, without dispersion, has the same sign as r²SCAN+rVV10.", "zero_point_term_to_add_eV": {"r²SCAN+rVV10": -0.14}}], "rate_constants": {"about": "log₁₀ of rates in s⁻¹ over one saddle at one site, by harmonic transition-state theory. Each takes its method's energies, and r²SCAN+rVV10's quantum vibrations of the atoms that the zero-point terms cover, with those under 50 cm⁻¹ raised to that. The spread is that of the methods with dispersion. It isn't the whole error, since tunnelling, other paths, anharmonic motion and the other atoms' entropy are left out. None is given where a barrier is too low for the theory, or from a molecule that the method binds by under 3kT. They haven't been checked against measurements, and aren't rates of growth or etching.", "tables": [{"of": "From the surface before the step over the saddle.", "rates": [{"celsius": 100, "log10_per_second": {"r²SCAN+rVV10": 8.5, "rev-vdW-DF2": 8.5, "RPBE": 7.9}, "spread_in_decades": 0.0}, {"celsius": 200, "log10_per_second": {"r²SCAN+rVV10": 9.4, "rev-vdW-DF2": 9.4, "RPBE": 8.9}, "spread_in_decades": 0.0}, {"celsius": 300, "log10_per_second": {"r²SCAN+rVV10": 10.0, "rev-vdW-DF2": 10.0, "RPBE": 9.6}, "spread_in_decades": 0.0}, {"celsius": 400, "log10_per_second": {"r²SCAN+rVV10": 10.4, "rev-vdW-DF2": 10.4, "RPBE": 10.1}, "spread_in_decades": 0.0}]}, {"of": "Backwards from the path's end over the saddle.", "rates": [{"celsius": 100, "log10_per_second": {"r²SCAN+rVV10": 4.2, "rev-vdW-DF2": 4.8, "RPBE": 5.0}, "spread_in_decades": 0.6}, {"celsius": 200, "log10_per_second": {"r²SCAN+rVV10": 6.1, "rev-vdW-DF2": 6.6, "RPBE": 6.8}, "spread_in_decades": 0.5}, {"celsius": 300, "log10_per_second": {"r²SCAN+rVV10": 7.4, "rev-vdW-DF2": 7.7, "RPBE": 7.9}, "spread_in_decades": 0.3}, {"celsius": 400, "log10_per_second": {"r²SCAN+rVV10": 8.2, "rev-vdW-DF2": 8.6, "RPBE": 8.7}, "spread_in_decades": 0.4}]}]}, "notes": ["A separate search over sites and conformers found no product of this equation alone that lies more than 0.05 eV below this path's."], "states": {"about": "All of these are r²SCAN+rVV10's, unless a key names another method. An atom's number is its place in the cell, and a bonded neighbour is any atom within about 1.3 times the sum of the covalent radii, which at a saddle can be a mere contact. Energies count from the surface before the step, with any arriving gas far away. An imaginary wavenumber is from DFT's curvature along a direction that the optimiser's model gave, so its size is a lower limit. Stiff vibrations are the harmonic ones above 1300 cm⁻¹, of the atoms around the reacting bonds alone. A d band's centre is taken from 10 eV below the Fermi level to 5 eV above. The dipole is the whole cell's, and is positive where its positive end is on top.", "in_order": [{"state": "the surface before the step", "is": "a minimum", "energy_eV": 0.0, "lengths_Å": {"C65–H68": 1.12, "H68–Ru56": 3.08, "C65–Ru55": 2.28, "C65–Ru56": 2.29, "C65–Ru60": 2.28}, "stiff_vibrations_per_cm": [1324, 1326, 2780, 2833, 2840], "bonded_neighbours_Å": {"Ru55": "C65 2.28, 9 Ru at 2.59 to 2.73", "Ru56": "C65 2.29, 9 Ru at 2.59 to 2.73", "Ru60": "C65 2.28, 9 Ru at 2.59 to 2.73", "C65": "H66 1.11, H67 1.12, H68 1.12, Ru60 2.28, Ru55 2.28, Ru56 2.29", "H68": "C65 1.12"}, "bader_charges_e": {"Ru55": 0.07, "Ru56": 0.07, "Ru60": 0.07, "C65": -0.43, "H68": 0.04}, "work_function_eV": 4.77, "d_band_centres_from_the_fermi_level_eV": {"Ru55": -1.76, "Ru56": -1.76, "Ru60": -1.76}, "dipole_e_Å": 0.23}, {"state": "the path's start", "is": "a minimum", "energy_eV": 0.06, "lengths_Å": {"C65–H68": 1.12, "H68–Ru56": 3.51, "C65–Ru55": 2.28, "C65–Ru56": 3.58, "C65–Ru60": 2.28}, "other_bonds_since_the_reactants": "Ru59–C65 formed"}, {"state": "the saddle", "is": "a saddle", "energy_eV": 0.43, "lengths_Å": {"C65–H68": 1.58, "H68–Ru56": 3.15, "C65–Ru55": 2.1, "C65–Ru56": 3.55, "C65–Ru60": 2.21}, "imaginary_wavenumber_per_cm": 850, "stiff_vibrations_per_cm": [1489, 1896, 2169, 3036], "bonded_neighbours_Å": {"Ru55": "H68 1.65, C65 2.10, 9 Ru at 2.63 to 2.76", "Ru56": "9 Ru at 2.54 to 2.75", "Ru60": "H66 1.87, C65 2.21, 9 Ru at 2.58 to 2.75", "C65": "H67 1.10, H66 1.18, Ru59 2.10, Ru55 2.10, Ru60 2.21", "H68": "Ru55 1.65"}, "bader_charges_e": {"Ru55": 0.1, "Ru56": -0.04, "Ru60": 0.08, "C65": -0.46, "H68": -0.05}, "work_function_eV": 4.81, "dipole_e_Å": 0.21, "other_bonds_since_the_reactants": "Ru55–H68, Ru59–C65 and Ru60–H66 formed"}, {"state": "the path's end", "is": "a minimum", "energy_eV": -0.21, "lengths_Å": {"C65–H68": 3.12, "H68–Ru56": 3.36, "C65–Ru55": 2.06, "C65–Ru56": 3.51, "C65–Ru60": 2.14}, "stiff_vibrations_per_cm": [1562, 1919, 3038], "bonded_neighbours_Å": {"Ru55": "H68 1.84, C65 2.06, 9 Ru at 2.62 to 2.80", "Ru56": "9 Ru at 2.54 to 2.74", "Ru60": "H66 1.79, C65 2.14, 9 Ru at 2.59 to 2.77", "C65": "H67 1.10, H66 1.22, Ru59 2.06, Ru55 2.06, Ru60 2.14", "H68": "Ru55 1.84, Ru50 1.92, Ru51 1.93"}, "bader_charges_e": {"Ru55": 0.2, "Ru56": -0.03, "Ru60": 0.11, "C65": -0.54, "H68": -0.28}, "work_function_eV": 4.9, "dipole_e_Å": 0.16, "other_bonds_since_the_reactants": "Ru50–H68, Ru51–H68, Ru59–C65 and Ru60–H66 formed"}]}, "structures": {"about": "Positions in Å of the reacting groups and the atoms that hold them, with the vacuum along +z. The slab is periodic in its plane, so two bonded atoms may be printed a cell apart. The minima and saddles are r²SCAN+rVV10's.", "the path's start": "Ru50 -0.01 3.11 12.30; Ru51 -1.36 5.45 12.30; Ru55 1.35 5.45 12.34; Ru56 -0.03 7.80 12.29; Ru59 4.04 5.45 12.34; Ru60 2.70 7.79 12.34; C65 2.70 6.23 14.00; H66 2.69 7.26 14.44; H67 3.59 5.72 14.44; H68 1.80 5.72 14.44", "the saddle": "Ru50 -0.01 3.10 12.30; Ru51 -1.36 5.46 12.30; Ru55 1.32 5.43 12.39; Ru56 -0.04 7.81 12.29; Ru59 4.08 5.44 12.38; Ru60 2.70 7.80 12.34; C65 2.71 6.15 13.79; H66 2.53 7.27 14.12; H67 3.05 5.74 14.75; H68 1.27 5.55 14.04", "the path's end": "Ru50 0.00 3.10 12.32; Ru51 -1.35 5.47 12.32; Ru55 1.30 5.44 12.40; Ru56 -0.04 7.82 12.30; Ru59 4.11 5.42 12.38; Ru60 2.69 7.81 12.33; C65 2.72 6.17 13.71; H66 2.71 7.34 14.06; H67 2.75 5.74 14.71; H68 0.00 4.66 13.44"}, "run_times": ["search for the lowest product with the learned potential PET-MAD and D3(BJ), 2 runs (68 to 69 atoms): 153 to 275 s each on 16 vCPUs (AMD EPYC, Intel Xeon).", "first guesses at the step's saddles with the learned potential PET-MAD and D3(BJ), 2 runs (68 to 69 atoms): 127 to 327 s each on 16 vCPUs (AMD EPYC, Intel Xeon).", "relaxations with a learned potential, and not DFT, 2 runs (68 atoms): 17 to 22 s each on one shared H100.", "checks of the proposed structures with the learned potential PET-MAD and D3(BJ), 3 runs (68 to 69 atoms): 18 to 48 s each on 8 vCPUs (AMD EPYC).", "r²SCAN+rVV10 relaxation in our DFT code, with the learned potential PET-MAD choosing the steps, 9 runs (64 to 68 atoms): 63 to 254 s each on 16 vCPUs (AMD EPYC, Intel Xeon).", "r²SCAN+rVV10 single point in our DFT code, with a search for lower electronic states, 12 runs (64 to 68 atoms): 371 to 1,431 s each on 16 vCPUs (AMD EPYC, AMD EPYC 9755, Intel Xeon).", "r²SCAN+rVV10 relaxation of a molecule in our DFT code, with the learned potential PET-MAD choosing the steps (5 atoms): 12 s on 8 vCPUs (AMD EPYC).", "r²SCAN+rVV10 single point of a molecule in our DFT code, with a search for lower electronic states (5 atoms): 13 s on 8 vCPUs (AMD EPYC).", "search for the step's paths with the learned potential PET-MAD and D3(BJ) (68 atoms): 1,993 s on 16 vCPUs (AMD EPYC).", "searches for saddles and their ends with a learned potential, and not DFT, 3 runs (68 atoms): 3 to 52 s each on one shared H100.", "turning groups about their bonds, with no energies: 2 s on 4 vCPUs (AMD EPYC).", "r²SCAN+rVV10 search for saddles and their ends in our DFT code, with the learned potential PET-MAD choosing the steps (68 atoms): 2,595 s on 16 vCPUs (AMD EPYC).", "rev-vdW-DF2 single point in our DFT code, with a search for lower electronic states (68 atoms): 236 s on 16 vCPUs (AMD EPYC).", "RPBE single point in our DFT code, with a search for lower electronic states (68 atoms): 280 s on 16 vCPUs (AMD EPYC).", "rev-vdW-DF2 single points on 2 structures in our DFT code, with a search for lower electronic states (68 atoms): 905 s on 16 vCPUs (AMD EPYC).", "RPBE single points on 2 structures in our DFT code, with a search for lower electronic states (68 atoms): 458 s on 16 vCPUs (AMD EPYC).", "r²SCAN+rVV10 force constants by finite differences in our DFT code, 3 runs (68 atoms): 1,095 to 1,403 s each on 16 vCPUs (AMD EPYC, Intel Xeon 6975P-C)."]}